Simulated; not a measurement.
{"formula": "FeIrAl2", "space_group": "Fm-3m", "property": "plasma frequency and Fermi velocity", "method": {"name": "r²SCAN", "program": "The DFT code and BoltzTraP2 26.3.1", "known_error": "In our tests on 28 metals, its plasma frequencies missed the measured ones by 13% in the median and were mostly too high, most of all in the magnets Fe and FeSn, at 1.7 and 2.6 times the measured."}, "notes": ["BoltzTraP2 interpolated the bands from 213 irreducible k-points. The sums over the Fermi surface are at 300 K, without spin–orbit coupling, averaged over magnetic domains. The plasma frequency is Drude's, unscreened. All electrons are taken to have one mean free path λ, which isn't calculated. Correlations that make electrons heavier are left out.", "These are the figures of the magnetic order that is given, and can change much with that order.", "The remaining notes are on the crystal's structure and ground state.", "r²SCAN puts the magnetic metals Cr, Fe and Co too low in energy beside many of their compounds, so one that has been made can seem unstable, most of all where that element is among its competing phases.", "r²SCAN can give a metal moments that are too large, or that the real one lacks, and can choose the wrong order."], "values": {"plasma_frequency_eV": 3.89, "rms_fermi_velocity_1e5_m_per_s": 3.52, "resistivity_times_mean_free_path_1e-16_ohm_m2": 13.6}, "structure": {"cell": {"a": 5.88}, "sites": [["Fe", "4a", 0, 0, 0], ["Ir", "4b", 0.5, 0.5, 0.5], ["Al", "8c", 0.25, 0.25, 0.25]], "relaxed_in": "r²SCAN", "starting_structure": "a calculated one from the Open Quantum Materials Database"}, "ground_state": {"method": "r²SCAN", "program": "dft", "energy_above_hull_meV_per_atom": 40, "magnetic_order": "antiferromagnetic"}, "notes_on_the_results": {"notes": ["On their own k-mesh, these sums have 0.59 states per eV and atom at the Fermi level."]}, "run_times": {"this_property": ["r²SCAN single point with band energies, 3 runs (8 atoms, 864 k-points, spin-polarised): from 12 s (bands at 98 k-points) to 21 s (bands at 320 k-points) on 16 vCPUs (AMD EPYC), summing to 48 s.", "BoltzTraP2, band interpolation and Boltzmann transport, 2 runs (8 atoms, 12 bands): 11 s (213 irreducible k-points) and 14 s (98 irreducible k-points) on 4 vCPUs (AMD EPYC).", "Together these used 14 vCPU-minutes."]}}